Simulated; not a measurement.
{"formula": "NdOs4B4", "space_group": "P4_2/n", "property": "surface energy and work function", "of": {"face": "(0 0 1)", "termination": "Os2B2, with Nd at 0.44 Å beneath it as cut"}, "method": {"name": "r²SCAN on a slab", "program": "our DFT code", "known_error": "In our r²SCAN tests, work functions were 0.2 eV too low on average and up to 0.7 (37 faces of 16 crystals), and five elements' mean surface energies within 21% of measurement; compounds' are untested."}, "notes": ["The surface stress is rough: in our test on one face of a metal, it went from 0.8 to 1.9 N/m with the mesh and the thickness.", "The cut breaks 17.3 Os–Os (2.78 to 2.92 Å), 13.9 Os–B (2.17 to 2.18 Å), 6.9 Nd–B (2.92 Å), 6.9 Nd–Os (3.21 Å) and 3.5 B–B (1.78 Å) bonds per nm², besides 6.9 Nd–B (3.47 Å) contacts, for the two new faces together.", "The slab is bare and stoichiometric. A learned potential (PET-OMat) chose its cut and starting positions, from which r²SCAN relaxed it. A reconstruction may have been missed, and no other thickness was tried.", "The values leave out spin–orbit coupling.", "The remaining notes are on the crystal's structure and ground state.", "Nd is calculated as trivalent, with its 4f electrons held in the core, so their moment and levels are left out. Its PAW file is pslibrary's, regenerated with an added f projector that was set by agreement with VASP.", "The ground state's values with spin–orbit coupling are our DFT code's without it, plus the changes that VASP finds in r²SCAN, since our DFT code can't add it with our PAW files that hold 4f electrons in the core."], "structure": {"origin_choice": 2, "cell": {"a": 7.593, "c": 3.988}, "sites": [["Nd", "2a", 0.25, 0.25, 0.25], ["Os", "8g", 0.1043, 0.6439, 0.1387], ["B", "8g", 0.0313, 0.9143, 0.1401]], "relaxed_in": "r²SCAN", "starting_structure": "a measured one from the Crystallography Open Database", "slab": {"atoms": 54, "thickness_A": 12.0, "surface_cell": {"a": 7.59, "b": 7.59, "gamma": 90.0}}}, "values": {"surface_energy_J_per_m2": 3.03, "work_function_eV": 4.28, "tensile_surface_stress_averaged_over_directions_N_per_m": 2.7, "outer_atoms_move_out_from_slab_middle_A": {"B": -0.16, "Os": -0.18}}, "ground_state": {"method": "r²SCAN", "program": "our DFT code", "energy_above_hull_meV_per_atom": 0, "magnetic_order_without_4f_moments": "none"}, "run_times": {"this_property": ["The learned potential PET-OMat, first guess at the structure, which DFT may not use (18 atoms): 9 s on 4 vCPUs (Intel Xeon).", "The learned potential PET-OMat, screening and relaxations of candidate slabs, 3 runs (at most 112 atoms): from 73 s (1 face) to 4.9 min (13 faces) on 16 vCPUs (Intel Xeon), summing to 8.2 min.", "Our DFT code, r²SCAN relaxation in a fixed cell, 5 runs (cell with vacuum): from 41 s (36 atoms, 40 k-points, 7 steps) to 5.1 min (72 atoms, 25 k-points, 8 steps) on 16 vCPUs, summing to 11 min.", "Our DFT code, r²SCAN single point, 10 runs: from 28 s (18 atoms, 1,088 k-points) to 4.6 min (72 atoms, 56 k-points, cell with vacuum) on 16 vCPUs, summing to 19 min.", "Together these used 10 vCPU-hours.", "These runs were for 5 cuts of its faces together."]}}